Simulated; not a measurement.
{"formula": "Cu2CdGeTe3Se", "space_group": "Cm", "property": "Raman spectrum", "method": {"name": "harmonic modes at Γ, from force constants by displacements in r²SCAN+rVV10, and Born charges and Raman tensors by perturbation theory in r²SCAN, with Placzek's formula for a powder's areas at 532 nm and 300 K, off resonance", "program": "The DFT code, with our own scripts for the modes, their symmetries and their areas", "known_error": "In our tests on 40 insulators, half of 110 measured Raman lines were met within 1.4%, and nine in ten within 7%."}, "notes": ["Strongest means of largest area. Widths aren't calculated, and a narrow line may stand taller.", "Only a few kinds of bond are examined in naming a mode's motion, so it may also stretch others.", "Copper's filled 3d levels lie too high in r²SCAN, which often makes the gap far too narrow, so the electrons' response may be several times too large.", "Stability away from Γ wasn't calculated.", "The remaining notes are on the crystal's structure and ground state.", "r²SCAN+rVV10 puts Cu's and Ag's filled d levels too high, so such a compound's gap is typically 0.6 to 1.1 eV too narrow, and can close.", "With spin–orbit coupling a gap in r²SCAN+rVV10 is usually too narrow, so it needn't be nearer the real one than the gap without."], "caution": "Some of these results are doubtful; see the notes after them.", "structure": {"cell": {"a": 8.552, "b": 8.569, "c": 7.204, "beta": 125.82}, "sites": [["Cu", "4b", 0, 0.2371, 0], ["Cd", "2a", 0.4844, 0, 0.4763], ["Ge", "2a", 0.0068, 0, 0.4819], ["Te", "2a", 0.628, 0, 0.2081], ["Te", "4b", 0.1345, 0.2369, 0.7635], ["Se", "2a", 0.0988, 0, 0.2198]], "relaxed_in": "r²SCAN+rVV10", "starting_structure": "a calculated one from the Open Quantum Materials Database"}, "values": {"lines_allowed_by_symmetry": 21, "strongest_line_cm-1": null, "strongest_line_percent_of_area": null, "strongest_line_efficiency_1e-9_per_cm_per_sr": null, "total_efficiency_1e-9_per_cm_per_sr": null, "lines": [{"frequency_cm-1": 42, "symmetry": "A″", "area_percent_of_strongest": null, "kinetic_energy_and_motion": "Te 39%, Cd 28%, Cu 24%"}, {"frequency_cm-1": 43, "symmetry": "A′", "area_percent_of_strongest": null, "kinetic_energy_and_motion": "Te 38%, Cd 32%, Cu 20%"}, {"frequency_cm-1": 64, "symmetry": "A″", "area_percent_of_strongest": null, "kinetic_energy_and_motion": "Cu 64%, Te 29%"}, {"frequency_cm-1": 66, "symmetry": "A′", "area_percent_of_strongest": null, "kinetic_energy_and_motion": "Cd 49%, Te 30%"}, {"frequency_cm-1": 76, "symmetry": "A″", "area_percent_of_strongest": null, "kinetic_energy_and_motion": "Te 56%, Cu 22%, Ge 16%"}, {"frequency_cm-1": 79, "symmetry": "A′", "area_percent_of_strongest": null, "kinetic_energy_and_motion": "Te 32%, Cu 24%, Ge 20%"}, {"frequency_cm-1": 134, "symmetry": "A′", "area_percent_of_strongest": null, "kinetic_energy_and_motion": "Te 48%, Cd 32%, Cu 19%"}, {"frequency_cm-1": 136, "symmetry": "A″", "area_percent_of_strongest": null, "kinetic_energy_and_motion": "Cd 46%, Cu 28%, Te 24%"}, {"frequency_cm-1": 137, "symmetry": "A′", "area_percent_of_strongest": null, "kinetic_energy_and_motion": "Cu 58%, Te 31%"}, {"frequency_cm-1": 145, "symmetry": "A″", "area_percent_of_strongest": null, "kinetic_energy_and_motion": "Te 75%, Se 19%"}, {"frequency_cm-1": 146, "symmetry": "A′", "area_percent_of_strongest": null, "kinetic_energy_and_motion": "Cu 38%, Te 33%, Se 16%"}, {"frequency_cm-1": 151, "symmetry": "A′", "area_percent_of_strongest": null, "kinetic_energy_and_motion": "Te 75%"}, {"frequency_cm-1": 162, "symmetry": "A′", "area_percent_of_strongest": null, "kinetic_energy_and_motion": "Te 39%, Cd 22%, Cu 20%"}, {"frequency_cm-1": 164, "symmetry": "A″", "area_percent_of_strongest": null, "kinetic_energy_and_motion": "Cu 52%, Te 40%"}, {"frequency_cm-1": 168, "symmetry": "A″", "area_percent_of_strongest": null, "kinetic_energy_and_motion": "Te 52%, Cu 48%"}, {"frequency_cm-1": 178, "symmetry": "A′", "area_percent_of_strongest": null, "kinetic_energy_and_motion": "Cu 59%, Te 37%"}, {"frequency_cm-1": 181, "symmetry": "A′", "area_percent_of_strongest": null, "kinetic_energy_and_motion": "Se 60%, Cu 17%"}, {"frequency_cm-1": 194, "symmetry": "A″", "area_percent_of_strongest": null, "kinetic_energy_and_motion": "Se 54%, Cu 39%; stretches Cu–Se"}, {"frequency_cm-1": 216, "symmetry": "A″", "area_percent_of_strongest": null, "kinetic_energy_and_motion": "Ge 70%, Te 29%"}, {"frequency_cm-1": 218, "symmetry": "A′", "area_percent_of_strongest": null, "kinetic_energy_and_motion": "Ge 66%, Te 20%"}, {"frequency_cm-1": 240, "symmetry": "A′", "area_percent_of_strongest": null, "kinetic_energy_and_motion": "Ge 65%, Se 26%; stretches Ge–Se"}], "optical_modes_by_where_symmetry_allows_them": {"Raman and infrared": "12A′ + 9A″"}, "mean_electronic_permittivity": null}, "ground_state": {"method": "r²SCAN+rVV10", "program": "dft", "energy_above_hull_meV_per_atom": 25, "magnetic_order": "none"}, "notes_on_the_results": {"notes": ["In r²SCAN+rVV10 the crystal has almost no gap, so any laser would be in resonance.", "In r²SCAN+rVV10 the least direct gap is only 0.17 eV, under our limit of 0.3 eV, below which the response to a field may not be converged.", "In r²SCAN+rVV10 the least direct gap is only 0.17 eV, under our limit of 0.7 eV, below which a response of third order depends strongly on the gap, and may not be converged. So the lines' areas, the permittivity and any longitudinal frequency are unsettled, and nothing that rests on them counts as a value.", "Its lines under 50 cm⁻¹ aren't counted among the strongest, in the shares or in the efficiencies. They lie close to the laser's own line, and their areas go nearly as the inverse square of an unsure frequency. As calculated, and in percent of the strongest line above 50 cm⁻¹, those areas are 5 at 42 and 16 at 43 cm⁻¹.", "By the unsettled areas, the line of largest area above 50 cm⁻¹, at 151 cm⁻¹ and of symmetry A′, has an efficiency of 197966 × 10⁻⁹ per cm and steradian, and 37% of the area of all the transverse lines above 50 cm⁻¹. Together, they have 533935 × 10⁻⁹ per cm and steradian.", "In the vibration at 151 cm⁻¹, with the largest move of an atom taken as 0.1 Å, the first-order changes of length include +0.02 Å for Cu–Se (2.40 Å long), +0.06 Å for Ge–Se (2.43 Å long), −0.09 to −0.05 Å for Cu–Te (2.55 to 2.57 Å long, and changing most at 2.57), +0.09 Å for Ge–Te (2.61 to 2.63 Å long) and 0.00 to +0.05 Å for Cd–Te (2.81 to 2.83 Å long, and changing most at 2.83).", "For the three strongest lines above 50 cm⁻¹ by the unsettled areas, the sites with at least 15% of the kinetic energy are: Te2 (45%) and Te1 (30%) in the A′ line at 151 cm⁻¹; Cd (22%), Cu (20%), Te1 (20%) and Te2 (19%) in the A′ line at 162 cm⁻¹; Cu (58%) and Te2 (22%) in the A′ line at 137 cm⁻¹. An element's sites are numbered in the structure's order.", "With a least direct gap of only 0.17 eV in r²SCAN+rVV10, the Raman strengths are rough, and in our test a gap of 1.2 eV gave ZnO the wrong strongest line. They grow fast as a gap narrows, so any error in the gap shows in them, and a laser of 2.33 eV that is near the real gap, or above it, gives other strengths, by resonance.", "Polar modes are given at their transverse frequencies, with only the Raman area that is scattered within about 15 cm⁻¹ of those. Their longitudinal and oblique waves scatter at other frequencies, up to 245 cm⁻¹, and are left out of the lines, the total and the shares.", "Spin–orbit coupling, which this spectrum leaves out, closes the crystal's calculated gap, and if it closes the real one these values don't hold."]}, "run_times": {"this_property": ["r²SCAN+rVV10 finite-difference Γ-point phonons with their ground state (8 atoms, 180 k-points): 4.0 min on 16 vCPUs (AMD EPYC).", "r²SCAN+rVV10 finite-difference Γ-point phonons with their ground state (8 atoms, 800 k-points): 12 min on 16 vCPUs (AMD EPYC).", "r²SCAN DFPT permittivity and Born charges with their ground state (8 atoms, 180 k-points, 1,100-point k-mesh for the density and further k-points of its own for the field's response): 5.0 min on 16 vCPUs (AMD EPYC).", "r²SCAN DFPT Raman tensors and χ⁽²⁾ with their ground state (8 atoms, 4×4×4 k-mesh, 800-point k-mesh for the density and further k-points of its own for the field's response): 65 min on 16 vCPUs (AMD EPYC).", "Together these used 23 vCPU-hours."]}}